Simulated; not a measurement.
{"material": "amorphous Si₇₈Al₂₂ oxynitride with 60% N", "family": "silicate glasses and oxynitrides", "design": {"base": "Si", "second": "Al", "second_percent": 22, "third": null, "third_percent": 0, "fourth": null, "fourth_percent": 0, "nitrogen": 60}, "nominal_atomic_percent": {"Al": 8.97, "N": 35.55, "O": 23.7, "Si": 31.79}, "method": "One cell of this glass, which learned potentials quenched from the melt and DFT then relaxed. One cell's values scatter about the glass's. Springs kept the hot anions from pairing. So fast a quench leaves more disorder than a real glass has, and the composition may really crystallise or unmix. VASP then calculated the cells in r²SCAN+rVV10 at one k-point, without spin. A learned potential proposes how the ions follow a strain or a field, and directions in which it slides are pinned. That can leave one cell's modulus a fifth too high. The moduli are Voigt's averages, an upper bound. Neighbours are counted within 1.32 times the cation's usual distance to its three nearest anions, and their means are over the cations. The mean bond length averages each kind of bond's median. The formation energy is from the elements' crystals and molecules, with no correction. The electrons' responses are plain r²SCAN's. The spectrum is of independent electrons on a finer mesh, with the empty bands raised by HSE06's shift. Tauc's line is fitted where α is 30,000 to 200,000 per cm, and no gap is given where it ends well below the cells' lowest transitions. The index is at 633 nm, from ε∞ in a finite field, with that spectrum's dispersion.", "check_against_measurements": {"summary": "Against measurements on dense films and bulk glasses of oxides and oxynitrides, this method's mean error, and its root-mean-square error in a change, were: density 1% low and 5% (45 cases); Young's modulus 18% low and 21% (29 cases); index 1% high and 3% (34 cases); dielectric constant κ 3% low and 37% (76 cases); Tauc gap 13% low and 23% (31 cases, and 1 with no value). Over amorphous materials of all sorts, they were 1% high and 2% for 50 bond lengths, and 1% high and 13% for 53 coordination numbers. No formation energy or thermal conductivity was compared.", "properties": {"density": {"bar": "met", "least_change_taken_as_resolved": "12%"}, "Young's modulus": {"bar": "missed, with an error in a change of 21% (23% among films), against a bar of 11% and 64% for predicting no change", "least_change_taken_as_resolved": "26%"}, "refractive index": {"bar": "missed, with an error in a change of 4.1% among films, against a bar of 3.5% and 19% for predicting no change", "least_change_taken_as_resolved": "7%"}, "dielectric constant κ": {"bar": "missed, with an error in a change of 37% (45% among films), against a bar of 15% and 90% for predicting no change", "least_change_taken_as_resolved": "57%"}, "Tauc gap": {"bar": "missed, with an error in a change of 23%, against a bar of 9% and 39% for predicting no change", "least_change_taken_as_resolved": "26%"}, "mean bond length": {"bar": "missed, with an error in a change of 2.7% among films, against a bar of 2% and 22% for predicting no change", "least_change_taken_as_resolved": "4%"}, "mean coordination number": {"bar": "missed, with an error in a change of 13% (15% among films), against a bar of 10% and 69% for predicting no change", "least_change_taken_as_resolved": "17%"}}}, "atoms_in_the_cell": {"Al": 9, "N": 35, "O": 23, "Si": 31}, "density_g_per_cm3": 2.747, "youngs_modulus_gpa": 150.695, "mean_coordination": 3.925, "mean_bond_length_angstrom": 1.719, "formation_energy_ev_per_atom": -1.785, "static_dielectric_constant": 7.307, "refractive_index": 1.815, "tauc_gap_ev": 5.031, "bulk_modulus_gpa": 104.284, "shear_modulus_gpa": 59.839, "electronic_dielectric_constant": 3.221, "hse06_gap_between_levels_at_gamma_ev": 4.461, "failures": [], "structure_from_the_learned_potential": {"cubic_cell_side_angstrom": 10.618, "positions_angstrom": {"Al": [[2.014, 9.598, 6.457], [6.484, 9.66, 9.616], [8.419, 1.63, 3.241], [6.446, 5.907, 5.531], [6.314, 6.69, 0.229], [1.742, 2.09, 6.698], [2.905, 2.452, 0.271], [10.065, 8.594, 9.325], [9.858, 4.741, 8.93]], "N": [[6.437, 8.425, 2.976], [7.277, 10.527, 0.421], [8.901, 8.449, 7.889], [4.684, 9.522, 9.819], [2.429, 9.93, 8.165], [10.43, 7.572, 0.159], [8.819, 8.234, 3.613], [7.902, 6.645, 1.264], [10.16, 4.761, 0.249], [3.497, 7.805, 3.13], [2.429, 8.93, 0.952], [4.841, 9.983, 4.431], [4.733, 10.503, 1.734], [1.495, 0.545, 5.769], [8.93, 2.151, 1.499], [8.764, 6.113, 9.27], [7.333, 0.193, 3.132], [7.328, 9.687, 5.685], [4.809, 9.294, 7.002], [4.861, 2.155, 3.491], [5.041, 7.091, 5.165], [5.331, 3.604, 8.245], [7.385, 5.887, 3.98], [5.705, 1.517, 6.044], [2.548, 7.887, 6.156], [2.641, 0.754, 10.424], [5.407, 4.293, 5.325], [6.896, 6.147, 7.282], [0.829, 8.407, 2.773], [5.998, 5.27, 9.844], [1.995, 6.198, 1.308], [0.908, 1.708, 8.366], [2.576, 5.208, 5.148], [7.497, 2.956, 4.124], [4.148, 4.932, 2.838]], "O": [[9.088, 4.65, 5.504], [2.634, 10.567, 3.258], [9.365, 3.248, 7.841], [9.716, 1.0, 4.223], [2.913, 2.433, 2.007], [9.019, 1.327, 9.505], [4.356, 6.44, 7.733], [4.821, 6.908, 1.06], [0.51, 3.016, 5.868], [7.128, 10.432, 8.183], [4.573, 1.06, 8.341], [3.313, 2.705, 6.715], [6.847, 7.886, 9.519], [0.805, 3.599, 1.934], [0.317, 6.825, 4.898], [2.145, 3.919, 10.315], [0.209, 5.179, 7.517], [9.28, 4.488, 2.825], [10.519, 9.292, 5.307], [9.436, 0.504, 6.936], [0.228, 10.056, 9.574], [6.991, 2.615, 10.304], [4.676, 3.197, 0.569]], "Si": [[1.174, 7.757, 1.144], [5.931, 2.715, 4.767], [4.232, 3.27, 2.31], [10.532, 0.337, 5.381], [4.2, 0.524, 3.27], [8.047, 1.469, 0.181], [9.831, 3.576, 1.612], [1.294, 4.697, 0.808], [1.815, 6.578, 5.43], [4.739, 2.299, 7.297], [4.225, 7.654, 6.621], [10.188, 4.094, 6.504], [6.427, 10.188, 1.857], [5.777, 3.61, 9.941], [9.871, 1.668, 8.215], [4.108, 5.101, 4.596], [5.683, 10.38, 5.887], [1.534, 0.327, 9.196], [3.623, 6.419, 1.997], [3.621, 10.061, 0.403], [2.393, 9.077, 2.676], [4.093, 10.108, 8.356], [4.925, 8.302, 3.902], [10.425, 8.165, 4.09], [5.585, 5.37, 8.183], [7.628, 9.407, 4.016], [9.232, 6.331, 0.256], [7.694, 7.115, 2.878], [8.276, 4.456, 4.086], [8.211, 9.853, 7.159], [7.822, 7.121, 8.322]]}}, "structure_relaxed_by_dft": {"cubic_cell_side_angstrom": 10.603, "positions_angstrom": {"Al": [[1.978, 9.556, 6.468], [6.484, 9.648, 9.589], [8.418, 1.622, 3.236], [6.437, 5.895, 5.521], [6.304, 6.688, 0.223], [1.745, 2.09, 6.671], [2.902, 2.454, 0.278], [10.051, 8.601, 9.304], [9.883, 4.745, 8.896]], "N": [[6.425, 8.412, 2.974], [7.273, 10.511, 0.415], [8.9, 8.438, 7.857], [4.685, 9.504, 9.812], [2.414, 9.893, 8.17], [10.411, 7.573, 0.153], [8.8, 8.212, 3.612], [7.888, 6.632, 1.251], [10.156, 4.758, 0.235], [3.493, 7.806, 3.118], [2.413, 8.942, 0.954], [4.833, 9.968, 4.434], [4.727, 10.502, 1.733], [1.514, 0.53, 5.768], [8.945, 2.14, 1.495], [8.769, 6.101, 9.235], [7.322, 0.196, 3.117], [7.321, 9.676, 5.671], [4.804, 9.254, 6.992], [4.853, 2.158, 3.498], [5.002, 7.053, 5.15], [5.326, 3.583, 8.249], [7.357, 5.875, 3.961], [5.711, 1.518, 6.041], [2.518, 7.845, 6.182], [2.639, 0.761, 10.407], [5.403, 4.292, 5.33], [6.88, 6.14, 7.267], [0.819, 8.396, 2.776], [5.997, 5.262, 9.829], [1.995, 6.203, 1.297], [0.915, 1.725, 8.349], [2.561, 5.175, 5.17], [7.492, 2.95, 4.11], [4.13, 4.936, 2.853]], "O": [[9.064, 4.651, 5.487], [2.627, 10.56, 3.259], [9.36, 3.261, 7.816], [9.704, 0.969, 4.211], [2.903, 2.425, 2.014], [8.986, 1.346, 9.472], [4.342, 6.408, 7.73], [4.823, 6.901, 1.067], [0.491, 2.983, 5.837], [7.117, 10.419, 8.155], [4.562, 1.037, 8.316], [3.317, 2.701, 6.695], [6.848, 7.872, 9.496], [0.82, 3.612, 1.944], [0.295, 6.794, 4.898], [2.145, 3.914, 10.294], [0.235, 5.18, 7.465], [9.269, 4.495, 2.806], [10.512, 9.265, 5.312], [9.426, 0.514, 6.919], [0.203, 10.076, 9.556], [6.973, 2.614, 10.339], [4.66, 3.21, 0.585]], "Si": [[1.166, 7.765, 1.138], [5.93, 2.718, 4.765], [4.213, 3.274, 2.332], [10.542, 0.331, 5.366], [4.193, 0.53, 3.274], [8.045, 1.462, 0.186], [9.832, 3.574, 1.605], [1.302, 4.703, 0.804], [1.776, 6.527, 5.473], [4.738, 2.288, 7.289], [4.203, 7.623, 6.617], [10.173, 4.084, 6.469], [6.416, 10.183, 1.847], [5.769, 3.606, 9.943], [9.861, 1.676, 8.199], [4.094, 5.109, 4.616], [5.677, 10.363, 5.888], [1.531, 0.339, 9.182], [3.614, 6.421, 2.0], [3.62, 10.056, 0.403], [2.381, 9.071, 2.679], [4.08, 10.069, 8.346], [4.911, 8.292, 3.902], [10.403, 8.143, 4.093], [5.58, 5.349, 8.172], [7.619, 9.398, 4.001], [9.221, 6.328, 0.241], [7.675, 7.102, 2.866], [8.259, 4.452, 4.065], [8.207, 9.84, 7.136], [7.822, 7.107, 8.295]]}}, "run_times": ["melt and quench on the learned potential PET-MAD-S 1.6 (with VASP's single points, to correct its pressure), 6 runs (96 to 101 atoms): 6,242 to 6,623 s each on 4 vCPUs (AMD EPYC).", "r²SCAN+rVV10 relaxation in VASP, 6 runs (96 to 101 atoms): 208 to 578 s each on 16 vCPUs (AMD EPYC).", "r²SCAN response to a field in VASP, 4 runs (96 to 98 atoms): 532 to 893 s each on 16 vCPUs (AMD EPYC, Intel Xeon).", "r²SCAN+rVV10 force constants in VASP, 4 runs (96 to 98 atoms): 426 to 963 s each on 16 vCPUs (AMD EPYC).", "r²SCAN+rVV10 elastic constants in VASP, 6 runs (96 to 101 atoms): 458 to 987 s each on 16 vCPUs (AMD EPYC, Intel Xeon).", "HSE06 levels in VASP, 4 runs (96 to 98 atoms): 93 to 128 s each on 16 vCPUs (AMD EPYC).", "r²SCAN optical spectrum in VASP, 4 runs (96 to 98 atoms): 290 to 512 s each on 16 vCPUs (AMD EPYC, Intel Xeon)."]}